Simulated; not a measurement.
{"formula": "C10H16N2O7", "space_group": "P1", "property": "point defect", "of": {"defect": "F on O's site", "site": ["O", "1a", 0.5659, 0.1646, 0.9163]}, "method": {"name": "r²SCAN+rVV10 supercell at one k-point, searched from several starting structures in PBEsol, corrected for its size, and set against HSE06's band edges", "program": "VASP 6.6.1, with our DFT code for the band edges and the permittivity, and pydefect 0.10.1 for the correction"}, "notes": ["Only the nearest neighbours are listed, so longer bonds may be left out.", "The remaining notes are on the crystal's structure and ground state.", "The gap in r²SCAN+rVV10 is typically 20 to 30% too narrow, by our tests."], "caution": "Some of these results are doubtful; see the notes after them.", "structure": {"cell": {"a": 7.121, "b": 9.781, "c": 10.53, "alpha": 117.76, "beta": 105.8, "gamma": 91.56}, "sites": [["C", "1a", 0, 0, 0], ["C", "1a", 0.0159, 0.8305, 0.9288], ["C", "1a", 0.0581, 0.7562, 0.0138], ["C", "1a", 0.0772, 0.5965, 0.9465], ["C", "1a", 0.0929, 0.0966, 0.6962], ["C", "1a", 0.1094, 0.0901, 0.5514], ["C", "1a", 0.2425, 0.3869, 0.3427], ["C", "1a", 0.3213, 0.0815, 0.5442], ["C", "1a", 0.4543, 0.375, 0.3407], ["C", "1a", 0.5173, 0.7413, 0.8248], ["C", "1a", 0.5323, 0.5092, 0.3223], ["C", "1a", 0.5361, 0.8186, 0.9799], ["C", "1a", 0.5779, 0.5099, 0.838], ["C", "1a", 0.5749, 0.741, 0.0622], ["C", "1a", 0.5966, 0.5819, 0.9882], ["C", "1a", 0.5931, 0.8211, 0.2261], ["C", "1a", 0.7423, 0.502, 0.3132], ["C", "1a", 0.879, 0.0999, 0.6952], ["C", "1a", 0.9891, 0.7441, 0.7718], ["C", "1a", 1.0081, 0.5901, 0.7091], ["H", "1a", 0.0155, -0.019, 0.4539], ["H", "1a", 0.0652, 0.404, 0.7414], ["H", "1a", 0.0209, 0.0503, 0.1205], ["H", "1a", 0.0459, 0.6808, 0.3565], ["H", "1a", 0.0776, 0.8169, 0.134], ["H", "1a", 0.1199, 0.4035, 0.9687], ["H", "1a", 0.127, 0.5789, 0.136], ["H", "1a", 0.1332, 0.2622, 0.5088], ["H", "1a", 0.1104, 0.0678, 0.9865], ["H", "1a", 0.1321, -0.0119, 0.6944], ["H", "1a", 0.2542, 0.7736, 0.3999], ["H", "1a", 0.3481, 0.208, 0.8574], ["H", "1a", 0.4352, 0.4955, 0.2146], ["H", "1a", 0.4512, 0.2646, 0.2403], ["H", "1a", 0.4717, 0.7511, 0.6291], ["H", "1a", 0.4826, 0.9278, 0.7897], ["H", "1a", 0.4656, 0.7736, 0.2419], ["H", "1a", 0.5291, 0.529, 0.6467], ["H", "1a", 0.5196, 0.9407, 0.0323], ["H", "1a", 0.5315, 0.2951, 0.4818], ["H", "1a", 0.5947, 0.3893, 0.7734], ["H", "1a", 0.6002, 0.9476, 0.2741], ["H", "1a", 0.6048, 0.984, 0.5823], ["H", "1a", 0.6304, 0.5171, 0.0489], ["H", "1a", 0.631, 0.2381, 0.0248], ["H", "1a", 0.666, 0.7144, 0.4807], ["H", "1a", 0.6528, 0.1822, 0.8651], ["H", "1a", 0.7247, 0.7992, 0.2912], ["H", "1a", 0.8552, 0.0167, 0.9452], ["H", "1a", 0.9533, 0.7968, 0.6999], ["H", "1a", 0.9789, 0.372, 0.2165], ["H", "1a", 0.9918, 0.5168, 0.5908], ["O", "1a", 0.0448, 0.2229, 0.5457], ["O", "1a", 0.1214, 0.3598, 0.2119], ["O", "1a", 0.1302, 0.722, 0.3175], ["O", "1a", 0.1968, 0.4202, 0.4559], ["O", "1a", 0.2141, 0.2314, 0.8262], ["O", "1a", 0.3911, 0.1662, 0.5035], ["O", "1a", 0.4067, 0.9844, 0.5772], ["O", "1a", 0.5313, 0.6558, 0.4442], ["O", "1a", 0.5659, 0.1646, 0.9163], ["O", "1a", 0.5796, 0.3855, 0.4749], ["O", "1a", 0.7561, 0.972, 0.5874], ["O", "1a", 0.7681, 0.3782, 0.2075], ["O", "1a", 0.8315, 0.214, 0.7888], ["O", "1a", 0.8702, 0.621, 0.4085], ["N", "1a", 0.0517, 0.5199, 0.7955], ["N", "1a", 0.1205, 0.5208, 0.0244], ["N", "1a", 0.4796, 0.8103, 0.7398], ["N", "1a", 0.5388, 0.5887, 0.7597]], "relaxed_in": "r²SCAN+rVV10", "starting_structure": "a measured one from the Crystallography Open Database"}, "values": {"stable_charges": null, "transition_levels": null, "formation_energy_with_fermi_level_at_valence_band_top_eV": null, "formation_energy_with_fermi_level_in_mid_gap_eV": null}, "ground_state": {"method": "r²SCAN+rVV10", "program": "our DFT code", "energy_above_hull_meV_per_atom": 149, "magnetic_order": "none"}, "notes_on_the_results": {"notes": ["Charges from +1 to −1 were calculated, in a supercell of 140 atoms whose images lie 10.5 Å apart. There, at one mean-value k-point, away from Γ, VASP relaxed 14 defect structures with PBEsol, and then, with r²SCAN+rVV10, the best at each charge that the defect held. A relaxation stops, often at its first step in the second functional, once it is predicted to gain under 4 meV more in the first or 8 meV in the second, and that gain is counted. One that runs out of steps may have up to 50 meV left. The size correction (after Kumagai and Oba) uses a static permittivity of 3.9 to 4.3 by axis. Of three sites it is on the one that is lowest at a charge of +1, by 0.71 and 0.94 eV in PBEsol. Its other charges were started only there, and on another site its levels may differ. Of the 14 sites that O has, only three were calculated.", "The band edges are HSE06's, by our DFT code, 4.1 eV apart. Aligned by the mean electrostatic potential, HSE06's valence-band top lies 0.41 eV below r²SCAN+rVV10's, and its conduction-band bottom 0.41 eV above r²SCAN+rVV10's, whose gap is 3.33 eV with the supercell's settings. Unless it is said below, a deep level stays put while those edges move, so its depth changes by that edge's shift.", "The defect's levels aren't settled, since at a charge of −1 a run didn't finish or didn't settle.", "The study goes on without counting those runs of the defect, so none of the numbers below is settled. As the Fermi level rises through the gap, the defect's charge goes from +1 to −1. (+1/−1) lies 2.45 eV above the valence-band top and 1.69 eV below the conduction-band bottom. It takes more than one electron at once, but there the charge 0 lies 0.04 eV higher with its electron self-trapped (and its self-interaction taken out), so near that a negative U isn't shown. A missing state could only deepen the donor level.", "At a charge of +1, it has 1 H at 1.23 Å, where O had 2 H at 0.98 Å (of which 1 H is now 1.58 Å away). At a charge of −1, it has 2 H at 1.37 to 1.66 Å, where O had 2 H at 0.98 Å (of which 2 H are now 2.34 to 2.96 Å away), and lies 1.6 Å off the site, and 3 H atoms have moved 0.6 to 0.8 Å off their sites.", "Formation energy, not settled: 1.44 eV with the Fermi level in mid-gap (−0.63 eV at the valence-band top and 0.13 eV at the conduction-band bottom), with chemical potentials, counted from the elements at 0 K, of −3.66 eV for F and −2.39 eV for O, in equilibrium with elemental C, solid H₂O from the Materials Project, solid (NH₄)₂CO₃·H₂O from OQMD, solid NH₄F from the Materials Project and solid (NH₄)₄(CO₃)(HCO₃)₂·H₂O from the Materials Project. By these energies the crystal can't form from H₂, N₂ and O₂ at 1000 K and 1 bar (−0.71 eV for H, −1.03 eV for N and −1.10 eV for O), so, of the growths that its competing phases allow, the one that needs the least of those gases is taken, whether or not it is the best. Where the energy is below zero, the defect would form until it had moved the Fermi level. These energies put the crystal 149 meV per atom above its competing phases of other formulas, so it is taken as level with them, which narrows the chemical potentials' range or fixes them.", "At a charge of 0 the defect can capture a hole from the valence-band top, which frees 2.48 eV. Its luminescence isn't settled, since its levels aren't, so these numbers are only for information. The atoms then move, by 3.0 amu^½ Å in mass-weighted distance, and give 1.79 eV to phonons, so the emission peaks at 0.69 eV. Of that relaxation, 0.27 eV is the correction for the cell's size, mostly for the ions' polarisation beyond it. The motion and its forces are only those within the cell. By the forces that set off that motion, the phonons' mean energy is 131 meV, and so the Huang–Rhys factor is 14. That makes the band 1.14 eV wide at half its height in the cold, and 1.15 eV at 300 K. The two states' parabolas cross 0.07 eV up, which is the classical barrier to capture without light. Any error in HSE06's gap passes into these energies. This capture is at the level (+1/0), 2.48 eV above the valence-band top and 1.66 eV below the conduction-band bottom. That isn't among the levels above, since the state at a charge of 0 misses being stable by 0.04 eV where it comes nearest. In that state the electron traps itself. 42% of its orbital is on one C, with 40% in all on two O nearby. The C's 2 bonds to O, of 1.23 to 1.31 Å, lengthen by between 0.06 and 0.13 Å, and its bond to C, of 1.52 Å, hardly changes. The C moves 0.31 Å out of the plane of those three.", "At a charge of −1 at least one starting structure didn't settle, or rearranged the whole cell, and is left out."], "on_the_method": {"known_error": "Twenty donors' levels were 0.15 eV from measured ones on average, but the seven deeper than 0.1 eV were 0.4 off and the worst 1.4; formation energies were 0.5 eV off for Schottky and Frenkel pairs, nearly all in halides, and a like calculation of neutral oxygen vacancies was 0.8 eV off."}}, "run_times": {"this_property": ["Our DFT code, r²SCAN single point, 2 runs (70 atoms): 18 s (24 k-points) and 50 s (80 k-points) on 16 vCPUs (AMD EPYC).", "Our DFT code, r²SCAN single point with band energies, 2 runs (70 atoms, 24 k-points): 24 s (bands at 15 k-points) and 52 s (bands at 76 k-points) on 16 vCPUs (AMD EPYC).", "Our DFT code, HSE06 single point with band energies (70 atoms, 12 k-points, bands at 2 k-points): 5.4 min on 32 vCPUs (Intel Xeon).", "Our DFT code, r²SCAN single point with band energies (70 atoms, 36 k-points, bands at 4 k-points): 46 s on 16 vCPUs (Intel Xeon).", "Our DFT code, r²SCAN DFPT Γ-point phonons, permittivity and Born charges with their ground state (70 atoms, 24 k-points, further k-points of its own for the field's response): 13 min on 16 vCPUs (Intel Xeon).", "pydefect, finite-size charge corrections, 24 runs: 2 to 4 s each on 4 vCPUs, summing to 69 s.", "Its runs, timed or not, include those on the perfect crystal, and any on an element, but not those behind its hull of competing phases."]}}